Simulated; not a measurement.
{"formula": "KFeInF6", "space_group": "C2/c", "property": "band gap", "method": {"name": "HSE06, without phonons or spin–orbit coupling", "program": "dft", "known_error": "In our tests on 44 magnetic insulators of 3d metals, HSE06 missed the measured gap, mostly an edge of absorption, by 0.7 eV on average, and was usually too wide."}, "notes": ["The least direct gap is taken within one spin.", "Excitations within a partly filled d shell can absorb light far below this gap.", "HSE06 with spin–orbit coupling isn't set up here for magnets.", "Spin–orbit coupling, which is left out, may change this gap.", "Coordinates of k are in the reciprocal axes of the conventional cell.", "The remaining notes are on the crystal's structure and ground state.", "The crystal's structure is within 0.1 Å of space group P-31c.", "r²SCAN+U can choose the wrong magnetic order, or give one to a crystal that really has none.", "With a U, an order of the d orbitals can distort a crystal far more than it really does."], "caution": "The crystal's structure or ground state is in some doubt; see the notes after the results.", "values": {"band_gap_eV": 2.79, "gap_type": "between opposite spins", "valence_top_at": "zone-boundary point k = (0.5, 0.5, 0)", "conduction_bottom_at": "Γ", "least_direct_gap_eV": 2.93, "least_direct_gap_at": "Γ", "band_gap_with_spin_orbit_eV": null, "sizes_of_the_largest_moments_within_atomic_spheres_μB": {"Fe": 3.51}}, "structure": {"cell": {"a": 5.59, "b": 9.739, "c": 11.076, "beta": 90.17}, "sites": [["K", "4a", 0, 0, 0], ["Fe", "4e", 0, 0.3339, 0.25], ["In", "4e", 0, 0.6677, 0.25], ["F", "8f", 0.1249, 0.4996, 0.3493], ["F", "8f", 0.1825, 0.1856, 0.3481], ["F", "8f", 0.1842, 0.1886, 0.8528]], "relaxed_in": "r²SCAN+U (U = 2.5 eV on Fe)", "starting_structure": "a calculated one from the Alexandria database"}, "ground_state": {"method": "r²SCAN+U", "program": "dft", "energy_above_hull_meV_per_atom": 33, "band_gap_eV": 2.15, "magnetic_order": "ferromagnetic", "kind_of_order_is_decided_in_this_method": false}, "notes_on_the_results": {"notes": ["The valence top is in the minority spin, and the conduction bottom in the other.", "The remaining notes are on the crystal's structure and ground state.", "The crystal's relaxation began in space group P-31c with 18 atoms in the primitive cell, and didn't keep that symmetry.", "The magnetic order is undecided, since the lowest states are too close to rank with confidence.", "The gap depends on the order: in r²SCAN+U and on the same k-points, another state, with opposed spins and no net moment, has a gap that is 0.06 eV wider."]}, "run_times": {"this_property": ["HSE06 single point with band energies (18 atoms, 30 k-points, bands at 4 k-points, spin-polarised): 1.7 min on 16 vCPUs (Intel Xeon)."]}}